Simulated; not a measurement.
{"formula": "ZnUF6", "space_group": "C2/m", "property": "refractive index and optical absorption", "method": {"name": "r²SCAN+U by independent particles, moved to HSE06's gap, without excitons, local fields, phonons or spin–orbit coupling", "program": "dft", "known_error": "We have no test on magnets, and in our tests on 54 other crystals with direct gaps over 1.2 eV, it missed the refractive index measured below the gap by 3% on average."}, "notes": ["In a magnet one shift for all transitions is crude, and those within an ion's own shell, which colour many such crystals, are missing. With uranium, spin–orbit coupling could lower the edge by anything from almost nothing to about 1.2 eV, and no value from this spectrum is corrected for that. If p, d or f levels of uranium form a band edge, spin–orbit coupling mixes them, which can brighten a weak or forbidden transition, though not one that parity forbids. r²SCAN+U misplaces the f levels of uranium, so the transitions from or to them are unreliable.", "Spin–orbit coupling, which is left out, splits a partly filled f shell, and may change the gap and this spectrum markedly.", "The onsets share the error of HSE06's gap. We have no test on such magnets, and in our tests on four magnetic dioxides of actinides HSE06 missed the measured gap by 0.3 eV on average.", "Coordinates of k are in the reciprocal axes of the conventional cell.", "The remaining notes are on the crystal's structure and ground state.", "The ground state's moments on uranium are the spins alone, without the orbital moments that spin–orbit coupling brings. The real moments on uranium, and their order, may be quite different, or they may vanish.", "An order of f orbitals can distort a crystal far more here than it really does.", "In our tests on UO₂, CeO₂ and CeF₃, the gap in r²SCAN+U was about 1 to 3 eV too narrow (against the measured gaps in Chen and Kaltsoyannis, J. Phys. Chem. C 126, 11426, 2022; Lukens et al., Chemical Science, 2023; and Itoh et al., Journal of Luminescence, 2009).", "With spin–orbit coupling a gap in r²SCAN+U is usually too narrow, so it needn't be nearer the real one than the gap without.", "r²SCAN+U can choose the wrong magnetic order, or give one to a crystal that really has none."], "caution": "The crystal's structure or ground state is in some doubt; see the notes after the results.", "structure": {"cell": {"a": 9.845, "b": 5.903, "c": 5.759, "beta": 124.2}, "sites": [["Zn", "2a", 0, 0, 0], ["U", "2d", 0, 0.5, 0.5], ["F", "4i", 0.237, 0, 0.3308], ["F", "8j", 0.0505, 0.2417, 0.8115]], "relaxed_in": "r²SCAN+U (U = 1 eV on uranium)", "starting_structure": "a calculated one from the Alexandria database"}, "values": {"refractive_index_at_long_wavelengths": 1.48, "electronic_permittivity": 2.18, "refractive_index_at_589_nm": 1.49, "birefringence_at_long_wavelengths": 0.004, "birefringence_at_589_nm": 0.004, "abbe_number": 62, "onset_of_direct_absorption_at_1_per_μm_eV": 6.64, "onset_above_band_gap_eV": 3.08, "onset_of_direct_absorption_at_10_per_μm_eV": 6.93, "direct_absorption_at_589_nm_per_μm": 0, "efficiency_of_an_ideal_solar_cell_0.5_μm_thick_by_direct_absorption_percent": 0.1}, "ground_state": {"method": "r²SCAN+U", "program": "dft", "energy_above_hull_meV_per_atom": 63, "magnetic_order": "ferromagnetic", "kind_of_order_is_decided_in_this_method": false}, "notes_on_the_results": {"notes": ["Every transition is moved up by 1.50 eV, which makes the least direct gap 3.56 eV, as in HSE06. That is also its band gap.", "The transition across r²SCAN+U's least direct gap, at the zone-boundary point k = (1, 0, −0.5), is forbidden or nearly so: its Kane energy 2|p|²/m is under 0.01 eV. No transition at that point up to 3.0 eV higher has a mean Kane energy of 1 eV.", "Direct absorption that is under 1 per μm, but can still matter in a thick piece, begins at the least direct gap of 3.56 eV.", "The polarisations' onsets lie close together: their spread, from where one reaches 1 per μm to where all do, is 0.05 eV.", "Up to 11 eV, the mean ε₂, smoothed by 0.1 eV, has peaks of 1.5 at 7.2 eV, 0.93 at 8.3 eV, 0.79 at 9.2 eV and 1.1 at 10.0 eV.", "The remaining notes are on the crystal's structure and ground state.", "The crystal's relaxation moved far from the starting structure.", "The crystal's relaxation began in space group Fm-3m with 8 atoms in the primitive cell, and didn't keep that symmetry.", "The magnetic order is undecided, since the lowest states are too close to rank with confidence.", "The gap depends on the order: in r²SCAN+U and on the same k-points, another state, with opposed spins and no net moment, has a gap that is 0.07 eV wider."]}, "run_times": {"this_property": ["HSE06 single point with band energies, 2 runs (8 atoms, 48 k-points, bands at 4 k-points, spin-polarised): 2.0 to 2.5 min each on 16 vCPUs (Intel Xeon).", "PBEsol+U single point, 2 runs (8 atoms, 3×3×3 k-mesh, spin-polarised): 8 to 66 s each on 4 vCPUs (Intel Xeon).", "PBEsol+U search for the lowest filling of the orbitals (8 atoms, 3×3×3 k-mesh, spin-polarised, light settings): 88 s on 4 vCPUs (Intel Xeon).", "r²SCAN+U single point with independent-particle optics, 2 runs (8 atoms, 336 k-points, spin-polarised): 37 s (1 k-point for the optics, 25 empty bands) and 4.0 min (41 empty bands, k·p interpolation between the k-points) on 16 vCPUs (Intel Xeon).", "Together these used 2.6 vCPU-hours."]}}